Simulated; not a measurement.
{"formula": "CaMg2N2", "space_group": "P-3m1", "property": "dielectric response", "method": {"name": "r²SCAN perturbation theory, at 0 K", "program": "dft", "known_error": "In our tests against measurements, in r²SCAN, electronic permittivities of main-group and closed-shell compounds were typically 4% too high (65 crystals), and static ones under 20 were 4% off (85, mostly measured at room temperature)."}, "notes": ["The indices and the reflectance, at normal incidence, hold well below the gap and above the vibrations, and the polarisability is by Clausius and Mossotti's relation. A single permittivity is a mean over directions, and the single index and the reflectance follow from the mean electronic permittivity. The principal indices are listed lowest first, and the birefringence is their spread.", "Tensors have x along a and y in the plane of a and b, and a Born tensor is that of the atom at its site's listed position, with a row for each direction of the field.", "The listed frequencies are harmonic, at Γ and transverse, with each degenerate set given once. Stability away from Γ wasn't calculated.", "The remaining notes are on the crystal's structure and ground state.", "The gap in r²SCAN is typically 20 to 30% too narrow, by our tests."], "values": {"static_permittivity": 15.7, "electronic_permittivity": 5.16, "ionic_permittivity": 10.5, "refractive_index": 2.27, "principal_refractive_indices": [2.24, 2.24, 2.334], "birefringence": 0.094, "reflectance_below_the_gap": 0.151, "electronic_polarisability_Å3_per_formula_unit": 9.06, "static_permittivity_tensor": [[13.0, 0, 0], [0, 13.0, 0], [0, 0, 20.9]], "electronic_permittivity_tensor": [[5.02, 0, 0], [0, 5.02, 0], [0, 0, 5.45]], "born_charges_e": [{"site": "Ca", "mean": 2.25, "tensor": [[2.21, 0, 0], [0, 2.21, 0], [0, 0, 2.32]]}, {"site": "Mg", "mean": 1.71, "tensor": [[1.67, 0, 0], [0, 1.67, 0], [0, 0, 1.78]]}, {"site": "N", "mean": -2.83, "tensor": [[-2.77, 0, 0], [0, -2.77, 0], [0, 0, -2.95]]}], "infrared_active_frequencies_cm-1": [188, 265, 404, 478], "permittivity_that_each_adds": [2.56, 4.66, 0.51, 2.78], "other_optical_frequencies_cm-1": [282, 346, 480, 517], "highest_polar_longitudinal_frequency_cm-1": 657}, "structure": {"cell": {"a": 3.53, "c": 6.055}, "sites": [["Ca", "1a", 0, 0, 0], ["Mg", "2d", "1/3", "2/3", 0.3598], ["N", "2d", "1/3", "2/3", 0.733]], "relaxed_in": "r²SCAN", "starting_structure": "a calculated one from the Materials Project"}, "ground_state": {"method": "r²SCAN", "program": "dft", "energy_above_hull_meV_per_atom": 0, "magnetic_order": "none"}, "notes_on_the_results": {"notes": ["Of the 10.5 that the ions add to the mean permittivity, 4.66 comes from the vibration at 265 cm⁻¹ (kinetic energy 64% N and 36% Ca), 2.78 from that at 478 cm⁻¹ (64% N and 36% Mg) and 2.56 from that at 188 cm⁻¹ (66% Ca, 22% Mg and 12% N). The polar vibrations' mean frequency, weighted by what each adds and taken over inverse squares, is 262 cm⁻¹.", "The lowest optical vibration's kinetic energy is 66% Ca, 22% Mg and 12% N, and the highest one's 77% N and 23% Mg.", "The structure's symmetry forbids piezoelectricity."]}, "run_times": {"this_property": ["r²SCAN DFPT Γ-point phonons, permittivity and Born charges with their ground state (5 atoms, 288 k-points, 288-point k-mesh for the field's response in a reduced basis): 64 s on 16 vCPUs (AMD EPYC)."]}}